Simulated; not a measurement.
{"material": "amorphous SiO₂/largely crystalline HfO₂ with an oxide layer of 50% Mg and 50% Po, at 10.9×10¹⁴ cations/cm²", "family": "thinner and thicker dipole layers between amorphous silica and largely crystalline hafnia", "design": {"dopant": "Mg", "codopant": "Po", "share": 50, "cations": 12}, "added_cations_1e14_per_cm2": {"Mg": 5.44, "Po": 5.44}, "method": "Learned potentials made this structure. NEP89 quenched the two films, and PET-MAD relaxed them, and then, with every mass set to 25 u, melted the middle of the stack at 5000 K, held it at 3200 K for 4.5 ps, cooled it to 1400 K in 9 ps and then to 100 K, and relaxed it. r²SCAN at 500 eV (PAW, Γ point, dipole correction) then relaxed it for up to 12 steps, towards 0.12 eV/Å. Atoms tagged 0 stayed where the potentials put them, and those tagged 2 moved as one body. The undoped stacks' and crystalline oxides' values were calculated beforehand in the DFT code, with the same PAW files. A threshold shift is the vacuum step of a blank, which is the same stack with a layer of HfO₂, less this stack's. The blank's layer has as many cations as this one. What HSE06 adds to the blank is taken from a blank with eight. No cell was tested for whether bonds still join the silica to the hafnia.", "check_against_measurements": "At this dose the method failed its check. With La, Al and Y, mean shifts from the blank were 0.37 V off, where predicting no shift gives 0.29, though the three came out in the measured order. From the stack with no layer, which wasn't the check's zero, they were 0.20 V off. The measured values were interpolated or scaled from other doses, and the other elements and quantities are unchecked at this one. Measured with Mg alone, in other stacks: −0.2 V (Ritzenthaler et al., ICICDT 2015) and −0.5 V (Sato et al., VLSI Symposium 2008), both at unknown doses. No measured shift was compared for Po.", "limits": "There is no silicon channel, gate metal or fixed charge, and the layer was put at the interface by hand. The potentials have no explicit long-range electrostatics. PET-MAD's energies favour large dipoles more than r²SCAN's do, so it probably exaggerates differences between layers. The slab's free faces can set its gap. The melt's height is fixed by an assumed volume for each oxide, which the added thickness mostly repeats.", "note": "This is one small glass. Its step scatters from glass to glass by 0.6 to 1.2 V, depending on the layer, so only the mean of many is a prediction. A state's shares are as the DFT code divides it among the atoms, and another division would give other shares.", "zero_of_the_shifts": "The blank only adds HfO₂ to HfO₂, which should shift nothing, yet its vacuum step lies 0.41 ± 0.05 V from that of the stack with no layer, for an unknown cause. So the zero of these shifts is unsure by about that much, and those from the blank were mostly more negative than the measured ones.", "threshold_shift_of_all_cells_V": {"mean": -0.661, "standard_error": 0.072, "cells": 127, "mean_from_the_stack_with_no_layer": -0.252}, "r2SCAN": {"vacuum_step_hafnia_less_silica_eV": -0.184, "slab_gap_eV": 2.547, "highest_filled_state_shares": {"O": 0.95, "Si": 0.0, "Hf": 0.05, "Po": 0.0, "Mg": 0.0}, "lowest_empty_state_shares": {"O": 0.48, "Si": 0.01, "Hf": 0.01, "Po": 0.5, "Mg": 0.01}, "threshold_shift_V": -1.225, "largest_force_left_eV_per_angstrom": 0.098, "dopants": {"Mg": {"effective_coordination_number": 4.61, "oxygen_bond_angstrom": 2.05, "share_of_its_oxygens_on_Si": 0.3, "share_of_its_oxygens_on_Hf": 0.45}, "Po": {"effective_coordination_number": 3.78, "oxygen_bond_angstrom": 2.086, "share_of_its_oxygens_on_Si": 0.24, "share_of_its_oxygens_on_Hf": 0.48}}, "Si_O_Si_bridges": 43, "oxygens_on_one_Si": 10, "O_O_bonds": 0}, "structure_from_the_learned_potentials": {"cell_angstrom": [10.5, 10.5, 30.0], "elements": "O O Si O O O O O O O Si O O O Si Si O O Si Si O O Si Si O O Si O Si Si O Si Si Si Si Si O Si Si O Si O Si O O O O O Si O O O O O O Si O O O O O O O Si O O Si O O O O O Hf O O Hf O O O O O Hf Hf Hf O Hf O O O O Hf O O O Hf O O Hf Hf O O O O O O O Hf O O O Hf Hf Hf O O O O O O O O Hf O O O Hf Hf Hf O Hf O Hf O O Hf O O O O Hf Hf Hf O O O Po Mg Po Mg O O O O O O Mg O Po O O O Mg O O Po Po O Mg O Mg O Po O O", "tags": "010111010010110100001001011111000111000000000101000011110111110111111000211212212211112222212211112211211212211121122121221121121222211211221221111111111111111111111111111111", "positions_angstrom": [[8.918, 8.432, 8.393], [3.499, 1.523, 11.552], [9.775, 1.052, 7.16], [7.936, 10.069, 10.139], [9.743, 8.123, 10.816], [5.747, 0.343, 11.187], [4.837, 8.443, 7.991], [8.903, 4.167, 11.695], [6.283, 1.078, 8.607], [0.777, 1.049, 6.572], [6.329, 6.322, 10.833], [5.702, 6.305, 5.563], [1.08, 9.826, 10.26], [4.977, 6.66, 9.991], [7.134, 6.383, 6.435], [0.067, 1.513, 13.003], [3.78, 4.45, 5.308], [2.109, 9.531, 5.447], [1.842, 8.138, 6.289], [5.511, 2.351, 7.961], [0.999, 8.361, 12.647], [2.535, 3.349, 7.262], [4.111, 5.93, 5.959], [7.992, 3.786, 10.426], [6.579, 3.515, 7.739], [1.72, 7.102, 10.417], [0.623, 0.888, 9.936], [4.952, 3.782, 13.006], [0.829, 8.365, 11.03], [8.471, 8.548, 9.936], [4.159, 5.885, 7.582], [8.142, 3.76, 7.461], [2.794, 3.078, 8.831], [3.574, 5.621, 15.716], [2.086, 5.548, 10.838], [10.142, 4.538, 12.686], [8.94, 2.442, 6.86], [2.239, 0.499, 6.145], [9.228, 8.556, 6.803], [8.087, 7.658, 6.033], [5.133, 6.892, 8.426], [8.111, 5.044, 6.436], [3.501, 2.99, 5.997], [4.367, 2.756, 9.03], [4.866, 2.257, 6.487], [0.056, 1.432, 11.359], [2.849, 6.98, 5.64], [6.742, 4.812, 10.475], [3.508, 9.333, 8.321], [3.264, 0.193, 7.427], [6.653, 6.576, 7.977], [2.259, 8.384, 7.858], [7.361, 7.51, 10.516], [1.534, 0.943, 13.585], [9.392, 0.756, 13.76], [4.137, 10.488, 11.313], [0.204, 7.961, 6.345], [2.373, 4.463, 9.645], [7.522, 2.228, 10.584], [5.876, 6.29, 12.388], [3.757, 9.591, 12.557], [0.128, 3.118, 13.342], [8.663, 4.085, 8.972], [6.882, 0.798, 10.114], [3.713, 9.854, 9.851], [0.84, 5.042, 11.728], [4.607, 5.374, 12.864], [1.818, 1.867, 9.376], [8.401, 0.115, 21.22], [9.102, 10.183, 6.55], [2.8, 1.732, 5.215], [9.939, 0.973, 8.779], [10.289, 7.99, 24.359], [3.29, 1.14, 19.853], [8.594, 5.252, 21.097], [6.789, 2.743, 24.361], [6.538, 4.362, 18.505], [1.542, 4.036, 24.733], [3.289, 1.267, 22.972], [10.189, 2.465, 18.802], [10.287, 9.242, 22.775], [3.289, 2.741, 24.359], [1.247, 1.197, 19.327], [0.024, 8.993, 20.563], [4.566, 7.92, 20.354], [8.981, 6.551, 19.384], [8.539, 1.597, 24.785], [3.289, 6.518, 22.973], [6.79, 6.517, 22.973], [8.538, 9.286, 24.733], [8.539, 5.405, 23.26], [1.327, 2.633, 20.789], [10.29, 6.52, 22.969], [1.538, 1.595, 24.783], [1.485, 7.805, 17.307], [2.344, 4.559, 15.513], [4.181, 6.018, 14.257], [10.061, 3.674, 20.63], [3.289, 7.991, 24.36], [5.039, 1.595, 24.785], [7.143, 1.717, 18.399], [10.397, 10.323, 19.167], [10.288, 1.269, 22.973], [6.412, 8.504, 16.607], [8.885, 0.478, 16.701], [5.04, 6.845, 24.785], [6.604, 8.512, 20.688], [6.788, 9.241, 22.777], [10.288, 3.992, 22.779], [4.394, 1.592, 14.518], [6.942, 1.127, 20.341], [8.764, 2.25, 17.362], [6.79, 7.99, 24.36], [2.192, 6.286, 18.438], [1.562, 5.326, 21.226], [5.035, 4.036, 24.734], [8.536, 4.037, 24.735], [3.369, 5.489, 11.831], [6.789, 1.268, 22.973], [8.177, 2.838, 20.617], [8.541, 6.845, 24.785], [5.039, 0.155, 23.26], [1.935, 8.033, 20.554], [1.505, 10.439, 21.152], [3.289, 3.991, 22.775], [3.471, 2.963, 20.806], [6.671, 4.418, 20.557], [1.538, 0.156, 23.258], [4.904, 5.276, 21.182], [5.039, 5.406, 23.261], [5.038, 9.285, 24.733], [8.538, 0.156, 23.26], [6.789, 3.99, 22.777], [5.245, 10.372, 21.179], [3.364, 9.573, 20.536], [1.537, 9.286, 24.731], [8.877, 8.267, 14.825], [10.449, 7.803, 18.768], [3.289, 9.24, 22.776], [10.289, 2.741, 24.361], [3.036, 6.197, 20.266], [1.538, 5.406, 23.261], [1.538, 6.845, 24.785], [2.678, 9.464, 18.251], [10.23, 4.99, 19.126], [1.037, 4.508, 17.303], [6.836, 10.382, 17.311], [6.566, 1.739, 14.215], [9.73, 10.022, 15.278], [6.623, 10.463, 15.082], [7.0, 2.698, 15.928], [1.03, 8.933, 15.466], [3.125, 7.091, 16.241], [8.262, 6.284, 17.522], [5.519, 2.661, 20.668], [0.109, 7.425, 14.198], [8.707, 8.033, 20.77], [6.204, 6.258, 17.514], [9.79, 5.634, 13.813], [6.793, 9.747, 19.215], [4.708, 4.79, 16.584], [8.958, 5.585, 15.722], [6.866, 6.643, 19.729], [4.937, 1.038, 17.376], [3.26, 0.256, 16.68], [6.86, 8.121, 14.684], [9.708, 3.832, 16.402], [2.158, 9.524, 13.657], [6.96, 6.144, 15.388], [5.58, 2.981, 17.439], [3.326, 4.215, 19.404], [3.122, 2.58, 13.241], [0.344, 6.282, 16.42], [1.937, 1.588, 17.363]]}, "structure_after_r2SCAN": {"cell_angstrom": [10.5, 10.5, 30.0], "elements": "O O Si O O O O O O O Si O O O Si Si O O Si Si O O Si Si O O Si O Si Si O Si Si Si Si Si O Si Si O Si O Si O O O O O Si O O O O O O Si O O O O O O O Si O O Si O O O O O Hf O O Hf O O O O O Hf Hf Hf O Hf O O O O Hf O O O Hf O O Hf Hf O O O O O O O Hf O O O Hf Hf Hf O O O O O O O O Hf O O O Hf Hf Hf O Hf O Hf O O Hf O O O O Hf Hf Hf O O O Po Mg Po Mg O O O O O O Mg O Po O O O Mg O O Po Po O Mg O Mg O Po O O", "tags": "010111010010110100001001011111000111000000000101000011110111110111111000211212212211112222212211112211211212211121122121221121121222211211221221111111111111111111111111111111", "positions_angstrom": [[8.918, 8.432, 8.393], [3.469, 1.56, 11.481], [9.775, 1.052, 7.16], [7.91, 10.063, 10.14], [9.743, 8.165, 10.813], [5.732, 0.379, 11.188], [4.837, 8.443, 7.991], [8.861, 4.133, 11.685], [6.283, 1.078, 8.607], [0.777, 1.049, 6.572], [6.348, 6.312, 10.782], [5.702, 6.305, 5.563], [1.09, 9.852, 10.238], [4.977, 6.665, 9.982], [7.134, 6.383, 6.435], [0.065, 1.599, 12.939], [3.78, 4.45, 5.308], [2.109, 9.531, 5.447], [1.842, 8.138, 6.289], [5.511, 2.351, 7.961], [1.046, 8.34, 12.58], [2.535, 3.349, 7.262], [4.111, 5.93, 5.959], [7.971, 3.774, 10.407], [6.579, 3.515, 7.739], [1.695, 7.138, 10.299], [0.631, 0.906, 9.913], [4.869, 3.87, 12.883], [0.836, 8.381, 10.982], [8.473, 8.557, 9.928], [4.159, 5.885, 7.582], [8.142, 3.76, 7.461], [2.794, 3.078, 8.831], [3.55, 5.72, 15.546], [2.056, 5.597, 10.75], [10.14, 4.579, 12.586], [8.94, 2.442, 6.86], [2.239, 0.499, 6.145], [9.228, 8.556, 6.803], [8.087, 7.658, 6.033], [5.133, 6.892, 8.426], [8.111, 5.044, 6.436], [3.501, 2.99, 5.997], [4.367, 2.756, 9.03], [4.866, 2.257, 6.487], [0.062, 1.497, 11.302], [2.849, 6.98, 5.64], [6.716, 4.792, 10.429], [3.508, 9.333, 8.321], [3.264, 0.193, 7.427], [6.653, 6.576, 7.977], [2.259, 8.384, 7.858], [7.384, 7.489, 10.479], [1.484, 0.976, 13.54], [9.296, 0.914, 13.623], [4.117, 10.531, 11.293], [0.204, 7.961, 6.345], [2.398, 4.475, 9.612], [7.51, 2.22, 10.582], [5.893, 6.311, 12.322], [3.744, 9.65, 12.548], [0.204, 3.2, 13.26], [8.663, 4.085, 8.972], [6.867, 0.797, 10.109], [3.717, 9.856, 9.842], [0.77, 5.074, 11.553], [4.569, 5.465, 12.772], [1.821, 1.87, 9.343], [8.446, 0.147, 20.861], [9.102, 10.183, 6.55], [2.8, 1.732, 5.215], [9.939, 0.973, 8.779], [10.286, 8.018, 24.021], [3.3, 1.176, 19.53], [8.594, 5.272, 20.773], [6.785, 2.77, 24.023], [6.618, 4.4, 18.168], [1.538, 4.063, 24.395], [3.286, 1.295, 22.634], [10.206, 2.493, 18.492], [10.284, 9.27, 22.437], [3.286, 2.769, 24.021], [1.272, 1.242, 18.989], [-0.011, 9.064, 20.242], [4.55, 7.944, 20.007], [8.951, 6.577, 19.114], [8.536, 1.624, 24.447], [3.286, 6.546, 22.635], [6.787, 6.545, 22.635], [8.534, 9.313, 24.395], [8.536, 5.433, 22.922], [1.342, 2.679, 20.461], [10.287, 6.547, 22.631], [1.535, 1.622, 24.445], [1.459, 7.905, 17.14], [2.338, 4.666, 15.254], [4.211, 6.19, 14.133], [10.069, 3.692, 20.319], [3.286, 8.019, 24.022], [5.035, 1.623, 24.447], [7.103, 1.762, 18.109], [10.498, 10.308, 18.746], [10.285, 1.296, 22.635], [6.368, 8.532, 16.334], [8.85, 0.565, 16.454], [5.036, 6.873, 24.447], [6.589, 8.54, 20.388], [6.785, 9.268, 22.439], [10.285, 4.02, 22.441], [4.452, 1.644, 14.315], [6.942, 1.142, 20.034], [8.722, 2.335, 17.106], [6.787, 8.018, 24.022], [2.119, 6.262, 18.148], [1.558, 5.35, 20.878], [5.032, 4.064, 24.396], [8.532, 4.065, 24.397], [3.294, 5.597, 11.788], [6.786, 1.296, 22.635], [8.179, 2.868, 20.281], [8.538, 6.872, 24.447], [5.036, 0.182, 22.922], [1.927, 8.081, 20.201], [1.486, 10.49, 20.808], [3.285, 4.019, 22.437], [3.472, 3.015, 20.48], [6.668, 4.428, 20.248], [1.534, 0.183, 22.92], [4.879, 5.274, 20.833], [5.035, 5.433, 22.923], [5.035, 9.313, 24.395], [8.534, 0.184, 22.922], [6.785, 4.018, 22.439], [5.257, 10.394, 20.838], [3.362, 9.608, 20.216], [1.534, 9.314, 24.393], [8.861, 8.326, 14.6], [10.423, 7.801, 18.524], [3.286, 9.268, 22.438], [10.286, 2.769, 24.023], [3.027, 6.23, 19.951], [1.535, 5.433, 22.923], [1.534, 6.873, 24.447], [2.754, 9.489, 17.972], [10.207, 5.015, 18.797], [0.993, 4.6, 17.053], [6.848, 10.419, 17.024], [6.651, 1.754, 13.972], [9.707, 10.074, 15.082], [6.672, 10.499, 14.802], [7.017, 2.783, 15.622], [1.003, 9.01, 15.329], [3.12, 7.192, 16.083], [8.241, 6.418, 17.245], [5.52, 2.688, 20.326], [0.146, 7.425, 14.17], [8.677, 8.071, 20.465], [6.194, 6.312, 17.268], [9.772, 5.702, 13.654], [6.804, 9.758, 18.903], [4.678, 4.857, 16.372], [8.916, 5.642, 15.511], [6.831, 6.657, 19.45], [4.96, 1.072, 17.077], [3.317, 0.259, 16.415], [6.864, 8.112, 14.446], [9.666, 3.912, 16.153], [2.124, 9.557, 13.6], [6.96, 6.162, 15.113], [5.56, 3.036, 17.164], [3.326, 4.23, 19.039], [3.142, 2.633, 13.165], [0.339, 6.386, 16.144], [1.992, 1.605, 17.015]]}, "run_times": ["melt and quench of 2 cells with the learned potential PET-MAD, 64 runs (174 atoms): 2,159 to 5,844 s each on 4 vCPUs (AMD EPYC, Intel Xeon).", "r²SCAN relaxation, 128 runs (174 atoms): 508 to 2,954 s each on 16 vCPUs (AMD EPYC, Intel Xeon).", "HSE06 single point, 4 runs (174 atoms): 959 to 1,443 s each on 16 vCPUs (AMD EPYC)."]}